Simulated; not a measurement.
{"material": "Hf0.5Zr0.5O2 with Ag on 6.25% of the cation sites and compensating vacancies on 4.69% of the O sites, stress-free", "wanted": "its permittivity, stiffness and piezoelectric constants", "series": ["Hf0.5Zr0.5O2 with 2 X on cation sites and 3 anion vacancies, in a cell of 32 formula units, stress-free: the element X changes", "Fluorite oxides with 2 Ag on cation sites and 3 anion vacancies, in a cell of 32 formula units, stress-free: the host changes"], "method": "Plane-wave PAW DFT in our DFT code, at 0 K, in a neutral periodic cell of 32 formula units, Hf15Zr15Ag2O61, with a smooth cutoff centred at 570 eV (510 in HSE06). Structures were searched with the learned potential PET-MAD, and relaxed on the forces of r²SCAN+rVV10. The cations are in one fixed quasi-random arrangement. Vacancies and guest anions are on the lowest sites that a search of each stress-free phase found. The search for the tetragonal phase leans against forms in which Hf and Zr lose their eighth bond, so such a form can lie lower. The cell's edges are relaxed and its angles held, but for the monoclinic one. Values in r²SCAN, PBEsol, LDA and HSE06 are each relaxed again in that functional, on its own lattice. Gaps are between the last filled and the first empty level on four k-points that include Γ, after a search for lower electronic states. Optical permittivities and Born charges are by perturbation theory, on k-points that our DFT code refines. The ions' harmonic response, the stiffness and the Berry phases are by finite differences on the k-point (¼, ¼, ¼), and in HSE06 on those four points.", "definitions": "Permittivities are relative and at fixed strain, stiffnesses are at fixed field, and piezoelectric constants are the proper ones. All are those of one domain, with no part from moving walls, hopping defects or a change of phase. Axes 1, 2 and 3 are x, y and z, which lie along or near each cell's a, b and c. In the polar phase a is the long axis, and c points along the polarisation as counted from the fluorite structure. The tetragonal phase has a cell like the fluorite's, and its fourfold axis is that of its largest shift, which is usually a. d33f is along c, with the plane across it clamped. A mean is a third of the trace. The effective polar frequency is that at which one vibration with all the Born charges' strength would give the ions' part of the permittivity. The shifts are means along axis 3, for a field or a strain along it, and linearity is tested only there. Coordinations are Hoppe's effective ones.", "known_errors": ["Mean errors of r²SCAN+rVV10 against measurements at room temperature, with marks that were set beforehand: monoclinic and polar fluorites' static permittivity, 17% on 4 values (mark 25%); bulk yttria-stabilised zirconia's static permittivity, 21% on 4 values (mark 20%) and 44% on 1 change with doping, which misses; doped tetragonal and cubic films' static permittivity, 41% on 6 values (mark 25%), which misses; yttria-stabilised zirconia's optical permittivity, 9% on 1 value (mark 10%).", "For HfO2 and its alloys alone, the sizes were off by these amounts: static permittivity −31 to +145% (8 values).", "For ZrO2 and its alloys alone, the sizes were off by these amounts: static permittivity −11 to +27% (6 values); optical permittivity +9% (1 value).", "Laboratories differ by up to about half on these permittivities. Stiffnesses, piezoelectric constants, strained films and uncompensated vacancies weren't checked against measurements.", "Against denser k-meshes, in one or two doped cells, the semilocal permittivities, stiffnesses and e33 moved by 0.2% at most, and the shears' e by under 2%, but the one k-point splits tetragonal HfO2's two equal principal values by up to 6%.", "In 16 polar cells VASP, along our DFT code's patterns of shifts, differed on average by 2.9% in the ions' part of ε33, 3.7% in e33 and 0.6% in C33.", "In 3 doped hafnias, the standard deviation between two or three quasi-random arrangements was 0 to 2% in the monoclinic phase's mean static permittivity, 1 to 5% in the polar one's, 18 to 39% in the tetragonal one's and 7 to 43% in e33.", "In 5 doped zirconias, the standard deviation between two or three quasi-random arrangements was 0 to 1% in the monoclinic phase's mean static permittivity, 1 to 10% in the polar one's, 2 to 7% in the tetragonal one's and 3 to 32% in e33."], "doubts": ["Some of these results are doubtful; see the notes after them."], "phases": {"polar orthorhombic (Pca2₁)": {"mean_static_permittivity": {"r²SCAN+rVV10": 25.9, "r²SCAN": 26.4, "PBEsol": 26.5, "LDA": 26.2, "HSE06": 26.0}, "static_permittivity_11_22_33": {"r²SCAN+rVV10": [20.8, 24.5, 32.3], "r²SCAN": [21.7, 25.3, 32.2], "PBEsol": [22.4, 26.3, 30.9], "LDA": [20.6, 25.0, 33.0], "HSE06": [21.5, 24.4, 32.2]}, "mean_optical_permittivity": {"r²SCAN+rVV10": 4.88, "r²SCAN": 4.84, "PBEsol": 5.33, "LDA": 5.34, "HSE06": 4.5}, "e33_C_per_m2": {"r²SCAN+rVV10": -0.53, "r²SCAN": -0.44, "PBEsol": -0.57, "LDA": -0.87, "HSE06": -0.33}, "e31_C_per_m2": {"r²SCAN+rVV10": 0.39, "r²SCAN": 0.22, "PBEsol": 0.14, "LDA": 0.53, "HSE06": 0.51}, "e32_C_per_m2": {"r²SCAN+rVV10": -1.37, "r²SCAN": -1.38, "PBEsol": -1.21, "LDA": -1.3, "HSE06": -1.37}, "e15_C_per_m2": {"r²SCAN+rVV10": 0.22, "r²SCAN": 0.22, "PBEsol": 0.25, "LDA": 0.27, "HSE06": 0.26}, "e24_C_per_m2": {"r²SCAN+rVV10": 0.85, "r²SCAN": 0.85, "PBEsol": 0.91, "LDA": 0.94, "HSE06": 0.79}, "d33_pm_per_V": {"r²SCAN+rVV10": -0.8, "r²SCAN": -0.3, "PBEsol": -0.9, "LDA": -2.3, "HSE06": -0.2}, "d31_pm_per_V": {"r²SCAN+rVV10": 4.0, "r²SCAN": 4.1, "PBEsol": 3.1, "LDA": 4.3, "HSE06": 6.9}, "d32_pm_per_V": {"r²SCAN+rVV10": -4.9, "r²SCAN": -5.1, "PBEsol": -4.1, "LDA": -4.7, "HSE06": -5.9}, "d15_pm_per_V": {"r²SCAN+rVV10": 3.8, "r²SCAN": 4.9, "PBEsol": 5.0, "LDA": 4.0, "HSE06": 7.1}, "d24_pm_per_V": {"r²SCAN+rVV10": 12.9, "r²SCAN": 13.6, "PBEsol": 16.0, "LDA": 16.2, "HSE06": 13.1}, "d33f_pm_per_V": {"r²SCAN+rVV10": -1.35, "r²SCAN": -1.0, "PBEsol": -1.5, "LDA": -2.53, "HSE06": -0.62}, "C11_C22_C33_GPa": {"r²SCAN+rVV10": [303, 366, 382], "r²SCAN": [283, 362, 379], "PBEsol": [288, 349, 363], "LDA": [319, 363, 374], "HSE06": [266, 370, 385]}, "C23_C13_C12_GPa": {"r²SCAN+rVV10": [131, 113, 137], "r²SCAN": [129, 107, 131], "PBEsol": [126, 110, 130], "LDA": [128, 119, 140], "HSE06": [130, 100, 129]}, "C44_C55_C66_GPa": {"r²SCAN+rVV10": [67, 67, 88], "r²SCAN": [66, 62, 83], "PBEsol": [60, 63, 84], "LDA": [59, 69, 91], "HSE06": [69, 60, 81]}, "Hill_bulk_and_shear_moduli_GPa": {"r²SCAN+rVV10": [199, 86], "r²SCAN": [192, 83], "PBEsol": [189, 80], "LDA": [201, 85], "HSE06": [187, 81]}, "gap_eV": {"r²SCAN+rVV10": 2.85, "r²SCAN": 2.9, "PBEsol": 2.42, "LDA": 2.4, "HSE06": 4.05}, "lattice_constants_A": {"r²SCAN+rVV10": [5.23, 5.048, 5.101], "r²SCAN": [5.25, 5.06, 5.114], "PBEsol": [5.223, 5.042, 5.093], "LDA": [5.169, 5.003, 5.052], "HSE06": [5.243, 5.057, 5.108]}, "what_explains_them_in_r²SCAN+rVV10": {"volume_per_cation_site_A3": 33.67, "density_g_per_cm3": 8.073, "by_element": {"Ag": {"coordination": 4.6, "bond_A": 2.375, "bader_charge_e": 0.64, "mean_born_charge_e": 1.29, "shift_against_O_pm_per_MV_per_cm": 0.96, "shift_against_O_pm_per_percent_of_strain": -0.63}, "Hf": {"coordination": 6.5, "bond_A": 2.117, "bader_charge_e": 2.72, "mean_born_charge_e": 5.19, "shift_against_O_pm_per_MV_per_cm": 1.29, "shift_against_O_pm_per_percent_of_strain": -0.57}, "Zr": {"coordination": 6.5, "bond_A": 2.139, "bader_charge_e": 2.68, "mean_born_charge_e": 5.31, "shift_against_O_pm_per_MV_per_cm": 1.31, "shift_against_O_pm_per_percent_of_strain": -0.54}, "O": {"coordination": 3.3, "bond_A": 2.13, "bader_charge_e": -1.35, "mean_born_charge_e": -2.62}}, "largest_shear_stress_that_the_held_shape_leaves_GPa": 1.0, "anions'_mean_polar_shift_A": 0.226, "vacancies'_and_guest_anions'_sites": [{"what": "anion vacancy", "bonded_sites": ["Ag", "Hf", "Zr"], "nearest_dopant_A": 2.2, "nearest_vacancy_A": 3.0}, {"what": "anion vacancy", "bonded_sites": ["Ag", "Hf", "Zr"], "nearest_dopant_A": 2.0, "nearest_vacancy_A": 5.1}, {"what": "anion vacancy", "bonded_sites": ["Ag", "Hf", "Zr"], "nearest_dopant_A": 2.0, "nearest_vacancy_A": 3.0}], "effective_polar_frequency_per_cm": 277, "ions'_part_of_the_permittivity_33": {"linear": 27.5, "between fields of ±1 MV/cm": 28.5}, "with_the_ions_clamped": {"e33_C_per_m2": 0.5, "C33_GPa": 430}, "ions'_part_of_e33_C_per_m2": {"linear": -1.03, "between strains of ±0.5%": -1.04}}}, "tetragonal (P4₂/nmc)": {"mean_static_permittivity": {"r²SCAN+rVV10": 28.3, "r²SCAN": 29.2, "PBEsol": 29.9, "LDA": 28.3, "HSE06": 26.9}, "static_permittivity's_principal_values": {"r²SCAN+rVV10": [25.5, 28.4, 31.1], "r²SCAN": [25.2, 28.8, 33.6], "PBEsol": [27.2, 29.4, 33.1], "LDA": [26.1, 28.2, 30.5], "HSE06": [23.9, 25.8, 31.0]}, "mean_optical_permittivity": {"r²SCAN+rVV10": 4.86, "r²SCAN": 4.83, "PBEsol": 5.29, "LDA": 5.31, "HSE06": 4.49}, "Hill_bulk_and_shear_moduli_GPa": {"r²SCAN+rVV10": [192, 70]}, "gap_eV": {"r²SCAN+rVV10": 3.42, "r²SCAN": 3.49, "PBEsol": 3.01, "LDA": 2.9, "HSE06": 4.76}, "lattice_constants_A": {"r²SCAN+rVV10": [5.101, 5.101, 5.156], "r²SCAN": [5.115, 5.113, 5.174], "PBEsol": [5.095, 5.093, 5.146], "LDA": [5.051, 5.051, 5.095], "HSE06": [5.114, 5.106, 5.169]}, "share_of_Hf_and_Zr_with_eight_bonds_of_those_that_vacancies_allow": {"r²SCAN+rVV10": 0.48, "r²SCAN": 0.48, "PBEsol": 0.48, "LDA": 0.48, "HSE06": 0.43}, "what_explains_them_in_r²SCAN+rVV10": {"volume_per_cation_site_A3": 33.54, "density_g_per_cm3": 8.104, "by_element": {"Ag": {"coordination": 5.6, "bond_A": 2.437, "bader_charge_e": 0.66, "mean_born_charge_e": 1.33, "shift_against_O_pm_per_MV_per_cm": 1.73}, "Hf": {"coordination": 6.5, "bond_A": 2.124, "bader_charge_e": 2.73, "mean_born_charge_e": 5.21, "shift_against_O_pm_per_MV_per_cm": 1.02}, "Zr": {"coordination": 6.6, "bond_A": 2.148, "bader_charge_e": 2.69, "mean_born_charge_e": 5.32, "shift_against_O_pm_per_MV_per_cm": 0.86}, "O": {"coordination": 3.4, "bond_A": 2.143, "bader_charge_e": -1.35, "mean_born_charge_e": -2.63}}, "largest_shear_stress_that_the_held_shape_leaves_GPa": 0.9, "anions'_mean_tetragonal_shift_along_a_b_c_A": [0.05, 0.02, 0.22], "vacancies'_and_guest_anions'_sites": [{"what": "anion vacancy", "bonded_sites": ["Ag", "Zr", "Zr", "Zr"], "nearest_dopant_A": 2.1, "nearest_vacancy_A": 3.3}, {"what": "anion vacancy", "bonded_sites": ["Ag", "Hf", "Hf", "Hf"], "nearest_dopant_A": 2.1, "nearest_vacancy_A": 5.3}, {"what": "anion vacancy", "bonded_sites": ["Ag", "Zr", "Zr", "Zr"], "nearest_dopant_A": 2.1, "nearest_vacancy_A": 3.3}], "effective_polar_frequency_per_cm": 262, "ions'_part_of_the_permittivity_33": {"linear": 22.7, "between fields of ±1 MV/cm": 22.7}}}, "monoclinic (P2₁/c)": {"mean_static_permittivity": {"r²SCAN+rVV10": 17.8, "r²SCAN": 18.2, "PBEsol": 18.8, "LDA": 17.8, "HSE06": 17.6}, "static_permittivity's_principal_values": {"r²SCAN+rVV10": [15.2, 18.7, 19.5], "r²SCAN": [15.6, 19.1, 19.9], "PBEsol": [16.0, 19.6, 20.7], "LDA": [15.1, 18.6, 19.6], "HSE06": [15.4, 18.4, 19.1]}, "mean_optical_permittivity": {"r²SCAN+rVV10": 4.72, "r²SCAN": 4.68, "PBEsol": 5.13, "LDA": 5.16, "HSE06": 4.35}, "Hill_bulk_and_shear_moduli_GPa": {"r²SCAN+rVV10": [187, 86]}, "gap_eV": {"r²SCAN+rVV10": 2.71, "r²SCAN": 2.73, "PBEsol": 2.32, "LDA": 2.23, "HSE06": 3.89}, "lattice_constants_A": {"r²SCAN+rVV10": [5.303, 5.12, 5.195], "r²SCAN": [5.328, 5.14, 5.199], "PBEsol": [5.303, 5.12, 5.186], "LDA": [5.251, 5.075, 5.15], "HSE06": [5.325, 5.143, 5.19]}, "what_explains_them_in_r²SCAN+rVV10": {"angles_deg": [90.0, 90.0, 99.2], "volume_per_cation_site_A3": 34.81, "density_g_per_cm3": 7.808, "by_element": {"Ag": {"coordination": 3.5, "bond_A": 2.263, "bader_charge_e": 0.63, "mean_born_charge_e": 1.22, "shift_against_O_pm_per_MV_per_cm": 0.57}, "Hf": {"coordination": 6.5, "bond_A": 2.118, "bader_charge_e": 2.71, "mean_born_charge_e": 5.13, "shift_against_O_pm_per_MV_per_cm": 0.52}, "Zr": {"coordination": 6.4, "bond_A": 2.13, "bader_charge_e": 2.67, "mean_born_charge_e": 5.22, "shift_against_O_pm_per_MV_per_cm": 0.56}, "O": {"coordination": 3.3, "bond_A": 2.127, "bader_charge_e": -1.34, "mean_born_charge_e": -2.59}}, "largest_shear_stress_that_the_held_shape_leaves_GPa": 0.2, "vacancies'_and_guest_anions'_sites": [{"what": "anion vacancy", "bonded_sites": ["Ag", "Hf", "Zr"], "nearest_dopant_A": 2.1, "nearest_vacancy_A": 4.7}, {"what": "anion vacancy", "bonded_sites": ["Ag", "Hf", "Zr"], "nearest_dopant_A": 2.0, "nearest_vacancy_A": 2.9}, {"what": "anion vacancy", "bonded_sites": ["Ag", "Hf", "Zr"], "nearest_dopant_A": 2.1, "nearest_vacancy_A": 2.9}], "effective_polar_frequency_per_cm": 345, "ions'_part_of_the_permittivity_33": {"linear": 13.9, "between fields of ±1 MV/cm": 13.9}}}}, "changes": {"from": "Hf0.5Zr0.5O2, stress-free", "the polar phase's mean static permittivity": {"r²SCAN+rVV10": 3.0, "r²SCAN": 2.8, "PBEsol": 2.3, "LDA": 3.5, "HSE06": 3.3, "methods_agree_on_the_sign": "yes"}, "the polar phase's e33, in C/m²": {"r²SCAN+rVV10": 0.99, "r²SCAN": 0.93, "PBEsol": 0.87, "LDA": 0.74, "HSE06": 1.02, "methods_agree_on_the_sign": "yes"}, "the polar phase's d33 with its plane clamped, in pm/V": {"r²SCAN+rVV10": 2.53, "r²SCAN": 2.48, "PBEsol": 2.32, "LDA": 1.63, "HSE06": 2.7, "methods_agree_on_the_sign": "yes"}, "the tetragonal phase's mean static permittivity": {"r²SCAN+rVV10": -31.9, "r²SCAN": -48.1, "PBEsol": -33.5, "LDA": -17.9, "HSE06": -36.0, "methods_agree_on_the_sign": "yes"}, "the monoclinic phase's mean static permittivity": {"r²SCAN+rVV10": -0.7, "r²SCAN": -0.6, "PBEsol": -0.6, "LDA": -0.7, "HSE06": -0.5, "methods_agree_on_the_sign": "yes"}}, "r²SCAN+rVV10_structure_of_the_polar_phase": {"cell_A": [[10.459, 0.0, 0.0], [0.0, 10.097, 0.0], [0.0, 0.0, 10.201]], "fractional_positions": {"Ag": "0.9970 0.0264 0.9975; 0.7463 0.5280 0.7536", "Hf": "0.9834 0.9839 0.5113; 0.0184 0.7575 0.2474; 0.9847 0.4946 0.4936; 0.0230 0.2745 0.7378; 0.7326 0.7516 0.4930; 0.7406 0.2592 0.5135; 0.4957 0.7550 0.7355; 0.5135 0.7537 0.2467; 0.4933 0.4875 0.0045; 0.4866 0.4834 0.5017; 0.5209 0.2581 0.7522; 0.2642 0.9850 0.2504; 0.2348 0.7564 0.9998; 0.2302 0.7553 0.4998; 0.2502 0.2570 0.9890", "Zr": "0.0138 0.7569 0.7575; 0.9835 0.4858 0.9949; 0.9971 0.2522 0.2565; 0.7476 0.9740 0.7466; 0.7695 0.9905 0.2572; 0.7469 0.7640 0.0139; 0.7672 0.4940 0.2534; 0.7406 0.2552 0.0051; 0.4893 0.9891 0.9964; 0.4843 0.9938 0.4968; 0.5201 0.2563 0.2552; 0.2567 0.9905 0.7549; 0.2711 0.4932 0.7482; 0.2629 0.4870 0.2441; 0.2342 0.2502 0.4921", "O": "0.8565 0.8610 0.8696; 0.8777 0.8467 0.6252; 0.8676 0.8562 0.3810; 0.8769 0.8437 0.1376; 0.9312 0.5941 0.8314; 0.8168 0.5848 0.5296; 0.9399 0.5855 0.3089; 0.8150 0.5860 0.0648; 0.8942 0.3040 0.8847; 0.8946 0.3555 0.6139; 0.8623 0.3506 0.3727; 0.8859 0.3663 0.1280; 0.8350 0.0985 0.6132; 0.9246 0.0943 0.3546; 0.8474 0.1184 0.1152; 0.6084 0.8527 0.8705; 0.6259 0.8819 0.6226; 0.6113 0.8885 0.3730; 0.6377 0.8993 0.1218; 0.5719 0.6494 0.5762; 0.6832 0.6649 0.3114; 0.5726 0.6561 0.0704; 0.6155 0.3751 0.8858; 0.6289 0.3818 0.6245; 0.6189 0.3918 0.3791; 0.6369 0.3902 0.1306; 0.6782 0.1273 0.8522; 0.5820 0.1399 0.5944; 0.6760 0.1489 0.3460; 0.5735 0.1490 0.0879; 0.3620 0.8552 0.8701; 0.3762 0.8581 0.6201; 0.3639 0.8502 0.3715; 0.3905 0.8556 0.1192; 0.4510 0.5855 0.8233; 0.3270 0.5960 0.5769; 0.4341 0.5855 0.3189; 0.3207 0.5848 0.0689; 0.3712 0.3569 0.8720; 0.3872 0.3501 0.6243; 0.3641 0.3563 0.3731; 0.3893 0.3511 0.1224; 0.4218 0.0970 0.8302; 0.3203 0.0918 0.5760; 0.4242 0.0939 0.3286; 0.3099 0.0873 0.0725; 0.1170 0.8871 0.8771; 0.1307 0.8904 0.6276; 0.1141 0.8901 0.3802; 0.1454 0.8753 0.1352; 0.1893 0.6582 0.8211; 0.0692 0.6546 0.5769; 0.1840 0.6497 0.3298; 0.0766 0.6418 0.0782; 0.1270 0.4003 0.8667; 0.1413 0.3929 0.6183; 0.1106 0.3865 0.3679; 0.1320 0.3508 0.1157; 0.1579 0.1496 0.8396; 0.0776 0.1492 0.5825; 0.1709 0.1490 0.3149"}}, "notes_on_the_results": {"doubts": ["The methods disagree widely on the polar phase's e33, in C/m²: from -0.87 to -0.33.", "In every method the tetragonal cell has distorted with the cell's own period, and only 43 to 48% of the Hf and Zr that could have eight bonds keep them. That can halve its permittivity."]}, "run_times": ["one phase's search with PET-MAD, and its r²SCAN+rVV10 relaxations in our DFT code, 6 runs (93 atoms): 876 to 4,860 s each on 8 vCPUs (AMD EPYC, Intel Xeon).", "r²SCAN+rVV10 relaxations and responses to fields and strains, for 3 phases, in our DFT code (93 atoms): 3,621 s on 16 vCPUs (AMD EPYC).", "the phases relaxed again in r²SCAN, in our DFT code, with steps from PET-MAD (93 atoms): 124 s on 8 vCPUs (Intel Xeon).", "r²SCAN relaxations and responses to fields and strains, for 3 phases, in our DFT code (93 atoms): 3,604 s on 16 vCPUs (AMD EPYC 9755).", "the phases relaxed again in PBEsol, in our DFT code, with steps from PET-MAD (93 atoms): 204 s on 8 vCPUs (Intel Xeon).", "PBEsol relaxations and responses to fields and strains, for 3 phases, in our DFT code (93 atoms): 1,569 s on 16 vCPUs (Intel Xeon 6975P-C).", "the phases relaxed again in LDA, in our DFT code, with steps from PET-MAD (93 atoms): 169 s on 8 vCPUs (AMD EPYC).", "LDA relaxations and responses to fields and strains, for 3 phases, in our DFT code (93 atoms): 1,587 s on 16 vCPUs (Intel Xeon).", "HSE06 relaxations and responses to fields and strains, for 3 phases, in our DFT code (93 atoms): 488 s on one H100."]}